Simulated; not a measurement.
{"formula": "NiFe2O4", "space_group": "Imma", "property": "the optical frequencies, with the atoms that move in each", "method": {"name": "lattice dynamics at Γ, starting from the crystal as relaxed in PBE+U (U = 6.2 eV on Ni and 3.5 eV on Fe)", "program": "our DFT code", "run_in": "PBE+U", "as_run": ["Our DFT code calculated the vibrations at Γ by perturbation theory in PBE+U, for the relaxed crystal, in its magnetic order."], "in_general": "The harmonic frequencies at the zone centre of the primitive cell are calculated in the ground state's own method and magnetic order, for a metal or an insulator. They leave out the longitudinal shift, anharmonicity and the rest of the zone, so they can't show that a crystal is stable. Against 15 or more crystals' measurements, r²SCAN's and HSE06's highest frequency was typically 2 or 3% off, more if soft. Our DFT code gives the force constants, or VASP the forces on displaced atoms, from which our own scripts take them. The scripts impose the crystal's symmetry and the acoustic sum rule, and find the modes.", "caveats": ["The real crystal is a cubic inverse spinel, with Ni and Fe mixed on the octahedral sites. This is an ordered model of it, in Imma, whose a and b axes lie at 45° to the cube's."]}, "notes": ["Our DFT code calculated the vibrations at Γ by perturbation theory in PBE+U, for the relaxed crystal, in its magnetic order."], "values": {"lowest_optical_vibration_at_Γ_in_cm⁻¹": 135, "highest_vibration_at_Γ_without_the_longitudinal_shift_in_cm⁻¹": 654}, "structure": {"cell": {"a": 5.997, "b": 5.975, "c": 8.438}, "sites": [["Ni", "4a", 0, 0, 0], ["Fe", "4c", 0.25, 0.25, 0.25], ["Fe", "4e", 0, 0.25, 0.6206], ["O", "8h", 0, 0.014, 0.249], ["O", "8i", 0.2424, 0.25, 0.0103]], "relaxed_in": "PBE+U (U = 6.2 eV on Ni and 3.5 eV on Fe)", "starting_structure": "a calculated one from the Materials Project"}, "notes_on_the_results": {"notes": ["Optical vibrations at Γ in cm⁻¹, each with the element that has the largest share of its kinetic energy: 135 (73% Fe), 138 (67% Fe), 148 (69% Ni), 165 (92% Fe), 179 (51% Ni), 189 (51% Fe), 197 (76% Fe), 202 (77% Fe), 202 (69% Ni), 206 (79% Fe), 210 (59% Ni), 294 (99% O), 302 (100% O), 304 (62% O), 305 (99% O), 309 (100% O), 314 (98% O), 327 (45% Fe), 327 (66% Fe), 330 (49% Ni), 339 (65% O), 344 (70% O), 355 (90% O), 356 (83% Fe), 369 (84% O), 378 (77% O), 441 (88% O), 442 (99% O), 449 (98% O), 450 (87% O), 452 (85% O), 496 (86% O), 511 (86% O), 522 (92% O), 527 (86% O), 537 (92% O), 560 (92% O), 636 (98% O), 654 (100% O). In a polar crystal these are the transverse frequencies.", "Each element's frequency in cm⁻¹, if one of its atoms moved in every primitive cell, all in step, with the other atoms held, as a root mean square over sites and directions: Ni 234, Fe 264 and O 425. The root mean square of all the frequencies at Γ, with the three acoustic ones as zero, is 362 cm⁻¹."]}, "run_times": {"this_calculation": ["Our DFT code, PBE+U DFPT Γ-point phonons with their ground state (14 atoms, 5×5×5 k-mesh, spin-polarised): 4.2 min on 16 vCPUs (Intel Xeon)."]}}